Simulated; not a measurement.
{"formula": "Mg2InVN4", "space_group": "Pmn2_1", "property": "relaxed structure and formation energy", "method": {"name": "r²SCAN", "program": "dft", "known_error": "On compounds other than oxides and halides in our tests, it missed measured formation enthalpies by 0.06 eV per atom and volumes by 1.6% on average. Its competing phases and elements may have used any of our builds. Put on one zero, their energies agreed within 0.13 meV per atom in nine of ten, but about one magnetic run in fifty ended in another state."}, "notes": ["A learned potential took the relaxation's first steps, and DFT finished it. No distortion of lower symmetry was looked for, except any that an order of spins or orbitals brings, so the crystal may be unstable against one.", "The hull is built from a list of measured and predicted phases of these elements, in the same method. Most of those were relaxed by a learned potential and then loosely by DFT, which in a few left the potential's cell as it was.", "In our tests the cohesive energies of 22 transition metals missed by 0.4 eV per atom on average, and a compound carries its elements' errors in proportion.", "A label such as N1 counts that element's sites, in the structure's order.", "Our list of phases has no other structure of this formula, so none was compared.", "The gap in r²SCAN is typically 20 to 30% too narrow, by our tests."], "values": {"formation_energy_eV_per_atom": -0.885, "energy_above_hull_meV_per_atom": 10, "cohesive_energy_eV_per_atom": 4.59, "band_gap_eV": 2.67, "gap_is_direct": false, "least_direct_gap_eV": 2.74, "density_g_per_cm3": 4.38, "volume_Å3_per_atom": 12.82, "magnetic_order": "none", "dimensions_of_bonding": 3, "is_polar": true, "nearest_neighbours_Å": {"V–N": 1.79, "Mg–N": 2.06, "In–N": 2.14}, "neighbours": {"Mg": "4 N at 2.06 to 2.10 Å [MgN₄ tetrahedron, angles 107 to 115°]", "In": "4 N (1 at 2.14, 2 at 2.16 and 1 at 2.18 Å) and 4 V (1 at 3.25, 1 at 3.29 and 2 at 3.33 Å) [InN₄ tetrahedron, angles 107 to 117°]", "V": "4 N (1 at 1.79, 1 at 1.82 and 2 at 1.83 Å), 8 Mg at 3.24 to 3.37 Å and 4 In (1 at 3.25, 1 at 3.29 and 2 at 3.33 Å) [VN₄ tetrahedron]", "N1": "1 V at 1.82 Å, 2 Mg at 2.09 Å and 1 In at 2.18 Å", "N2": "1 V at 1.79 Å, 2 Mg at 2.06 Å and 1 In at 2.14 Å", "N3": "1 V at 1.83 Å, 2 Mg at 2.08 and 2.10 Å and 1 In at 2.16 Å"}, "shortest_distances_of_other_pairs_Å": {"Mg–In": 3.29, "Mg–Mg": 3.29}, "lowest_mixture_of_other_formulas": [{"formula": "Mg2VN3", "space_group": "Cmc2_1", "share_of_atoms": 0.75, "formation_energy_eV_per_atom": -1.161, "structure_is_from": "the Materials Project"}, {"formula": "InN", "space_group": "P6_3mc", "share_of_atoms": 0.25, "formation_energy_eV_per_atom": -0.1, "structure_is_from": "the Materials Project"}], "energy_above_that_mixture_meV_per_atom": 10}, "structure": {"cell": {"a": 6.659, "b": 5.797, "c": 5.313}, "sites": [["Mg", "4b", 0.2481, 0.1677, 0], ["In", "2a", 0, 0.3444, 0.4987], ["V", "2a", 0, 0.6735, 0.9933], ["N", "2a", 0, 0.3722, 0.0898], ["N", "2a", 0, 0.6846, 0.6562], ["N", "4b", 0.2236, 0.8234, 0.1064]], "relaxed_in": "r²SCAN", "before_relaxation": {"source": "a calculated one from the Alexandria database", "space_group": "Pmn2_1", "cell": {"a": 6.711, "b": 5.847, "c": 5.375}, "sites": [["Mg", "4b", 0.2482, 0.1679, 0], ["In", "2a", 0, 0.3447, 0.4991], ["V", "2a", 0, 0.6735, 0.9943], ["N", "2a", 0, 0.3721, 0.091], ["N", "2a", 0, 0.6848, 0.6576], ["N", "4b", 0.2236, 0.824, 0.1078]]}}, "notes_on_the_results": {"notes": ["Through its 4 N, Mg shares corners with 4 Mg (Mg–N–Mg 104 to 109°), 4 In and 4 V. Through its 4 N, In shares corners with 8 Mg and 4 V. Through its 4 N, V shares corners with 8 Mg and 4 In.", "The formation energy is relative to hcp Mg, tetragonal In, bcc V and N₂ molecules.", "No moments survive from a start with parallel spins.", "The band gap is indirect, from the zone-boundary point k = (0, 0.5, 0) to a point near k = (0, 0.5, 0.43). The least direct gap lies at the zone-boundary point k = (0, 0.5, 0). Here k is in the reciprocal axes of the conventional cell."]}, "run_times": {"relaxation_and_ground_state": ["The learned potential PET-OMat, first guess at the structure, which DFT may not use (16 atoms): 8 s on 4 vCPUs (Intel Xeon).", "r²SCAN single point, 2 runs (16 atoms): 25 s (200 k-points) and 47 s (48 k-points, spin-polarised) on 4 vCPUs.", "r²SCAN relaxation (16 atoms, 48 k-points, 4 steps): 14 s on 4 vCPUs (AMD EPYC).", "r²SCAN single point with band energies (16 atoms, 48 k-points, bands at 92 k-points): 10 s on 16 vCPUs (AMD EPYC).", "r²SCAN single point with band energies, 2 runs (16 atoms, 48 k-points): 12 s (bands at 18 k-points) and 46 s (bands at 41 k-points) on 4 vCPUs.", "Together these used 13 vCPU-minutes."]}}